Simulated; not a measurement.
{"formula": "C17H12ClNO2", "space_group": "P-1", "property": "refractive index and optical absorption", "method": {"name": "r²SCAN+rVV10 by independent particles, moved to HSE06's gap, without excitons, local fields, phonons or spin–orbit coupling", "program": "dft", "known_error": "In our tests on three crystals of molecules or rare-gas atoms the refractive index was 6 to 9% too high, partly because their relaxed cells are denser than the measured ones."}, "notes": ["Local fields, which are strong in a molecule or a molecular ion, would lower the index most along its bonds, and can halve the birefringence, though they hardly changed a carbonate's.", "The onsets rest on HSE06's gap, which is too narrow in such crystals, and leave out excitons, which lower a real edge and so take back much of that error, or reverse it. In our two tests, that gap lay 0.3 and 0.4 eV above the measured edge of absorption.", "Coordinates of k are in the reciprocal axes of the conventional cell."], "caution": "The crystal's structure or ground state is in some doubt; see the notes after the results.", "structure": {"cell": {"a": 7.068, "b": 7.851, "c": 13.571, "alpha": 88.35, "beta": 74.29, "gamma": 62.05}, "sites": [["C", "2i", 0.0074, 0.3325, 0.2521], ["C", "2i", 0.0464, 0.6674, 0.2274], ["C", "2i", 0.0494, 0.3646, 0.6754], ["C", "2i", 0.0693, 0.5324, 0.6643], ["C", "2i", 0.1041, 0.3643, 0.1539], ["C", "2i", 0.1241, 0.535, 0.1407], ["C", "2i", 0.2758, 0.2114, 0.9747], ["C", "2i", 0.2987, 0.8988, 0.9303], ["C", "2i", 0.3381, 0.7623, 0.8494], ["C", "2i", 0.3345, 0.9427, 0.4141], ["C", "2i", 0.3425, 0.0569, 0.9016], ["C", "2i", 0.3641, 0.8081, 0.3382], ["C", "2i", 0.4067, 0.077, 0.3855], ["C", "2i", 0.425, 0.7759, 0.7487], ["C", "2i", 0.4524, 0.0611, 0.7955], ["C", "2i", 0.4681, 0.8059, 0.2358], ["C", "2i", 0.4891, 0.9209, 0.7185], ["H", "2i", -0.0046, 0.2001, 0.2621], ["H", "2i", 0.0604, 0.7989, 0.2168], ["H", "2i", 0.1104, 0.2595, 0.6093], ["H", "2i", 0.1648, 0.0965, 0.092], ["H", "2i", 0.2151, 0.6961, 0.0444], ["H", "2i", 0.2526, 0.9419, 0.4941], ["H", "2i", 0.297, 0.3352, 0.9517], ["H", "2i", 0.2967, 0.6472, 0.8709], ["H", "2i", 0.3027, 0.7048, 0.3592], ["H", "2i", 0.3812, 0.1861, 0.4422], ["H", "2i", 0.452, 0.6711, 0.6888], ["H", "2i", 0.4824, 0.7021, 0.1795], ["O", "2i", 0.2175, 0.564, 0.0468], ["O", "2i", 0.2253, 0.8805, 0.0256], ["N", "2i", 0.1798, 0.219, 0.074], ["Cl", "2i", 0.1965, 0.573, 0.544]], "relaxed_in": "r²SCAN+rVV10", "starting_structure": "a measured one from the Crystallography Open Database"}, "values": {"refractive_index_at_long_wavelengths": 2.01, "electronic_permittivity": 4.05, "refractive_index_at_589_nm": 2.27, "refractive_index_at_589_nm_by_polarisation": {"at 34° from a": 1.55, "at 33° from b": 2.29, "at 38° from c": 2.79}, "birefringence_at_long_wavelengths": 0.805, "birefringence_at_589_nm": 1.244, "abbe_number": null, "onset_of_direct_absorption_at_1_per_μm_eV": 2.48, "onset_above_band_gap_eV": 0.12, "onset_of_direct_absorption_at_10_per_μm_eV": 2.52, "direct_absorption_at_589_nm_per_μm": 0, "efficiency_of_an_ideal_solar_cell_0.5_μm_thick_by_direct_absorption_percent": 12.0}, "ground_state": {"method": "r²SCAN+rVV10", "program": "dft", "energy_above_hull_meV_per_atom": 235, "magnetic_order": "none"}, "notes_on_the_results": {"notes": ["Every transition is moved up by 0.60 eV, which makes the least direct gap 2.48 eV, as in HSE06. The band gap in HSE06 is 2.36 eV, and without phonons nothing is absorbed between the two.", "The transition across r²SCAN+rVV10's least direct gap, at a point near k = (0.22, 0.43, −0.36), is weak: its Kane energy 2|p|²/m is 0.27 eV, as a mean over polarisations. The first transition at that point whose mean Kane energy is 1 eV or more lies 1.76 eV higher. But absorption is strong just above that gap, so the transition across the least direct gap doesn't describe the edge.", "Some polarisation reaches 1 per μm at 2.48 eV, and at 2.81 eV all of them do, a spread of 0.33 eV. The first polarisation lies at 27° from b and the last at 45° from c, 79° apart.", "Up to 9 eV, the mean ε₂, smoothed by 0.1 eV, has peaks of 6.0 at 2.8 eV, 2.3 at 3.9 eV, 5.2 at 5.4 eV and 1.1 at 7.4 eV.", "The mean index rises by 0.4812 from 656 to 486 nm, for an Abbe number of 2.6, which doesn't count, since the crystal absorbs at or near those wavelengths.", "Sunlight (AM1.5G) offers 8.1 mA/cm² above the band gap of 2.36 eV, of which a film 500 nm thick on a mirror, with no reflection at its front, absorbs 6.4 by direct transitions. With only the radiative loss of a perfect absorber with that gap, a film's efficiency would be 12.0%.", "The remaining notes are on the crystal's structure and ground state.", "Its volume ends 5% smaller than in the measured structure from which it began. The calculation leaves out thermal and zero-point expansion.", "In our tests on crystals of molecules, so narrow a gap in r²SCAN+rVV10 was typically 25 to 40% narrower than HSE06's, which may itself be too narrow."]}, "run_times": {"this_property": ["HSE06 single point with band energies (66 atoms, 18 k-points, bands at 7 k-points): 44 s on 32 vCPUs (Intel Xeon).", "r²SCAN+rVV10 single point with independent-particle optics (66 atoms, 32 k-points, 8-point k-mesh for the optics, 260 bands, k·p interpolation between the k-points): 73 s on 16 vCPUs (Intel Xeon).", "r²SCAN+rVV10 single point with independent-particle optics (66 atoms, 32 k-points, 1 k-point for the optics, 85 empty bands): 55 s on 16 vCPUs (Intel Xeon).", "Together these used 58 vCPU-minutes."]}}